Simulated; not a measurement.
{"formula": "BaSrNi4V4O16", "space_group": "I-4c2", "property": "electronic permittivity and Born charges", "method": {"name": "HSE06 perturbation theory, with the ions held, on the structure from r²SCAN+U (U = 2.4 eV on Ni and 1 eV on V), in its magnetic order", "program": "dft", "known_error": "In our tests of HSE06 on 15 magnetic insulators, beside four in which it gave no value or didn't finish, the electronic permittivity was typically 6% from the measured one, and no crystal's mean error was much over 10%, except in two compounds of Eu, whose values were 20 and 51% too high."}, "notes": ["The indices and the reflectance, at normal incidence, hold well below the gap and above the vibrations, and the polarisability is by Clausius and Mossotti's relation. A single permittivity is a mean over directions, and the single index and the reflectance follow from the mean electronic permittivity. The principal indices are listed lowest first, and the birefringence is their spread.", "Tensors have x along a and y in the plane of a and b, and a Born tensor is that of the atom at its site's listed position, with a row for each direction of the field. An element's sites are numbered in the structure's order.", "The structure's stability wasn't tested in HSE06.", "The remaining notes are on the crystal's structure and ground state.", "In our tests on oxides of divalent Mn or Ni, the gap in r²SCAN with a U was mostly too narrow, by up to 1.8 eV.", "r²SCAN+U can choose the wrong magnetic order, or give one to a crystal that really has none."], "structure": {"cell": {"a": 12.274, "c": 8.327}, "sites": [["Ba", "4b", 0, 0, 0], ["Sr", "4c", 0, 0.5, 0.25], ["Ni", "8e", 0.169, 0.169, 0.25], ["Ni", "8h", 0.168, 0.668, 0], ["V", "16i", 0.0798, 0.2524, 0.8744], ["O", "16i", 0.0023, 0.342, 0.472], ["O", "16i", 0.0029, 0.1645, 0.2748], ["O", "16i", 0.1592, 0.327, 0.7415], ["O", "16i", 0.1591, 0.1766, 0.0068]], "relaxed_in": "r²SCAN+U (U = 2.4 eV on Ni and 1 eV on V)", "starting_structure": "a calculated one from the Materials Project"}, "values": {"electronic_permittivity": 4.22, "refractive_index": 2.05, "principal_refractive_indices": [2.035, 2.063, 2.063], "birefringence": 0.029, "reflectance_below_the_gap": 0.119, "electronic_polarisability_Å3_per_formula_unit": 38.8, "electronic_permittivity_tensor": [[4.26, 0, 0], [0, 4.26, 0], [0, 0, 4.14]], "born_charges_e": [{"site": "Ba", "mean": 2.91, "tensor": [[3.06, -0.14, 0], [0.14, 3.06, 0], [0, 0, 2.62]]}, {"site": "Sr", "mean": 2.76, "tensor": [[2.91, -0.13, 0], [0.13, 2.91, 0], [0, 0, 2.45]]}, {"site": "Ni1", "mean": 2.4, "tensor": [[2.38, 0, 0.36], [0, 2.38, -0.36], [0.06, -0.06, 2.43]]}, {"site": "Ni2", "mean": 2.4, "tensor": [[2.38, 0, -0.35], [0, 2.38, 0.35], [-0.05, 0.05, 2.44]]}, {"site": "V", "mean": 3.98, "tensor": [[4.34, 0.02, -0.02], [0.06, 3.77, 0.21], [-0.01, -0.29, 3.85]]}, {"site": "O1", "mean": -1.9, "tensor": [[-2.33, -1.03, -0.72], [-0.93, -1.91, -0.57], [-0.72, -0.67, -1.45]]}, {"site": "O2", "mean": -1.93, "tensor": [[-2.3, 1.04, 0.75], [0.93, -1.98, -0.56], [0.73, -0.63, -1.5]]}, {"site": "O3", "mean": -1.98, "tensor": [[-2.13, -0.79, 1.22], [-0.57, -1.5, 0.69], [1.03, 0.84, -2.31]]}, {"site": "O4", "mean": -2.0, "tensor": [[-2.13, 0.73, -1.19], [0.48, -1.56, 0.67], [-1.02, 0.86, -2.3]]}]}, "ground_state": {"method": "r²SCAN+U", "program": "dft", "energy_above_hull_meV_per_atom": 0, "magnetic_order": "antiferromagnetic"}, "run_times": {"this_property": ["HSE06 single point (52 atoms, 4 k-points, spin-polarised): 59 s on 16 vCPUs (AMD EPYC 9R45).", "HSE06 DFPT permittivity and Born charges with their ground state (52 atoms, 4 k-points, further k-points of its own for the field's response, spin-polarised): 19 min on 32 vCPUs (Intel Xeon).", "Together these used 10 vCPU-hours."]}}